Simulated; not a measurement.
{"formula": "CoV3O8", "space_group": "P1", "property": "band gap", "method": {"name": "HSE06, without phonons or spin–orbit coupling", "program": "dft", "known_error": "In our tests on 44 magnetic insulators of 3d metals, HSE06 missed the measured gap, mostly an edge of absorption, by 0.7 eV on average, and was usually too wide."}, "notes": ["Those differ slightly, which adds to the error of any difference between the runs, and can by itself fail a check.", "The least direct gap is taken within one spin.", "Whether the gap is direct is judged in the zone of the magnetic cell, which is twice as large as the crystal's primitive cell and folds its bands.", "HSE06 can hold up moments and open a false gap in a compound that is really a metal, as many with one d electron or a mixed valence are.", "The remaining notes are on the crystal's structure and ground state.", "r²SCAN+U can choose the wrong magnetic order, or give one to a crystal that really has none."], "caution": "The crystal's structure or ground state is in some doubt; see the notes after the results.", "structure": {"cell": {"a": 3.752, "b": 6.313, "c": 6.374, "alpha": 74.2, "beta": 89.79, "gamma": 72.73}, "sites": [["Co", "1a", 0, 0, 0], ["V", "1a", 0.5881, 0.8123, 0.4056], ["V", "1a", 0.758, 0.5973, 0.9858], ["V", "1a", 0.8884, 0.2028, 0.4177], ["O", "1a", 0.0497, 0.8905, 0.359], ["O", "1a", 0.1785, 0.6367, 0.9848], ["O", "1a", 0.4254, 0.1383, 0.3836], ["O", "1a", 0.5544, 0.8855, 0.0694], ["O", "1a", 0.6511, 0.6896, 0.686], ["O", "1a", 0.7465, 0.5054, 0.338], ["O", "1a", 0.8521, 0.307, 0.0508], ["O", "1a", 0.9255, 0.133, 0.6816]], "relaxed_in": "r²SCAN+U (U = 2.3 eV on Co and 1 eV on V)", "starting_structure": "a calculated one from the Alexandria database"}, "values": {"band_gap_eV": 2.07, "gap_type": "indirect", "least_direct_gap_eV": 2.1, "sizes_of_the_largest_moments_within_atomic_spheres_μB": {"Co": 2.54, "V": 0.74}}, "measured": ["Measured on CoV3O8 (alpha, orthorhombic Ibam): ordered moment 3.53 μB (for Co, 5 K, single crystal neutron diffraction)."], "ground_state": {"method": "r²SCAN+U", "program": "dft", "energy_above_hull_meV_per_atom": 46, "band_gap_eV": 0.86, "magnetic_order": "ferrimagnetic", "kind_of_order_is_decided_in_this_method": null}, "notes_on_the_results": {"notes": ["Both edges belong to the majority spin.", "The remaining notes are on the crystal's structure and ground state.", "The crystal's relaxation began in space group Cm with 12 atoms in the primitive cell, and didn't keep that symmetry.", "The crystal lies 46 meV per atom above another structure of this formula, one from the Materials Project in space group Iba2.", "An antiferromagnet with a longer period may be lower."]}, "run_times": {"this_property": ["HSE06 single point with band energies (24 atoms, 36 k-points, bands at 8 k-points, spin-polarised): 5.2 min on 16 vCPUs (Intel Xeon).", "PBEsol+U single point (24 atoms, 8 k-points, spin-polarised): 17 s on 4 vCPUs (Intel Xeon).", "PBEsol+U single point (24 atoms, 8 k-points, spin-polarised): 9 s on 16 vCPUs (Intel Xeon).", "PBEsol+U search for the lowest filling of the orbitals (24 atoms, 8 k-points, spin-polarised, light settings): 3.2 min on 4 vCPUs (Intel Xeon).", "HSE06 single point with band energies (24 atoms, 36 k-points, bands at 8 k-points, spin-polarised): 12 min on 16 vCPUs (Intel Xeon).", "Together these used 4.8 vCPU-hours."]}}